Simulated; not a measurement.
{"formula": "Ag12Ga3Sn", "space_group": "P4/mmm", "property": "Bader charges", "method": {"name": "r²SCAN, with Bader's analysis of the density", "program": "our DFT code", "known_error": "In our tests on over 100 crystals, our DFT code's and VASP's mean charges of an element differed by 0.01 e in the median, and by about 0.3 e at most, in perchlorates, where our DFT code's match a calculation with all the electrons."}, "notes": ["A Bader charge is not an oxidation state: in a salt it's usually smaller, and in an alloy it also counts how the atoms share the space.", "Our own script averages the atoms' charges, and gives any maximum of the density on a bond between two like atoms of a non-metal or metalloid to those atoms.", "Electrons between the atoms, as in an electride, count as an atom's unless the density has a maximum there.", "The values leave out spin–orbit coupling.", "The remaining notes are on the crystal's structure and ground state.", "r²SCAN puts grey tin, the reference for Sn, about 0.1 eV per atom too far below white tin, the metal (against the real difference in Mehl et al., arXiv:2010.07168). So a metal's formation energy can be about 0.1 eV too high for each Sn atom, as our fit to measured intermetallics also finds, with a wide scatter. That changes its energy above the hull only where elemental Sn is a competing phase."], "values": {"mean_charges_e": {"Ag": -0.08, "Ga": 0.25, "Sn": 0.26}, "mean_basin_volumes_Å3": {"Ag": 17.6, "Ga": 15.8, "Sn": 20.3}}, "structure": {"cell": {"a": 4.133, "c": 16.342}, "sites": [["Ag", "1a", 0, 0, 0], ["Ag", "1b", 0, 0, 0.5], ["Ag", "2g", 0, 0, 0.2448], ["Ag", "4i", 0, 0.5, 0.1224], ["Ag", "4i", 0, 0.5, 0.3672], ["Ga", "1c", 0.5, 0.5, 0], ["Ga", "2h", 0.5, 0.5, 0.2459], ["Sn", "1d", 0.5, 0.5, 0.5]], "relaxed_in": "r²SCAN", "starting_structure": "a calculated one from the Alexandria database"}, "ground_state": {"method": "r²SCAN", "program": "our DFT code", "energy_above_hull_meV_per_atom": 45, "magnetic_order": "none"}, "run_times": {"this_property": ["Our DFT code, r²SCAN single point with Bader charges (16 atoms, 768 k-points): 41 s on 16 vCPUs (Intel Xeon)."]}}